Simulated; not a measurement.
{"formula": "NaNpCl5", "space_group": "C2/c", "property": "Mössbauer parameters", "of": {"nucleus": "237Np"}, "method": {"name": "r²SCAN", "program": "dft", "known_error": "In our tests its isomer shifts missed 6 measured ones by 6 mm/s on average, of a range of 92."}, "notes": ["The parameters are for atoms at rest. They are calculated with harder PAW data than usual. Velocities are for the γ ray of 59.54 keV. They are calculated without the U, on the structure and in the magnetic order that r²SCAN+U gave. The coupling is eQVzz, for the ground level's tabulated quadrupole moment Q of +3886 mb (Stone, IAEA, INDC(NDS)-0833, 2021).", "The isomer shift is against NpAl₂, from the density at the nucleus by a straight line that is fitted to the measured shifts of 6 sites. So few sites, of which only one is in a metal, make the known error itself unsure. The one of Np(VI) was missed by 16 mm/s when it was left out of the fit. We haven't compared this nucleus's calculated couplings with measured ones.", "Spin–orbit coupling is left out, which can move the gradients at and beside Np. In our tests it moved some heavy elements' by next to nothing, and Bi's in Bi₂Se₃ by over half.", "The gradients are those of the magnetic state, whose order, uneven filling of the orbitals or slight distortion can give a site a gradient or an asymmetry that the structure's symmetry forbids.", "The remaining notes are on the crystal's structure and ground state.", "The ground state's moments on neptunium are the spins alone, without the orbital moments that spin–orbit coupling brings. The real moments on neptunium, and their order, may be quite different, or they may vanish.", "r²SCAN+U can choose the wrong magnetic order, or give one to a crystal that really has none."], "caution": "The crystal's structure or ground state is in some doubt; see the notes after the results.", "values": {"sites": {"Np": {"isomer_shift_mm_per_s": -3, "quadrupole_coupling_mm_per_s": null}}}, "structure": {"cell": {"a": 11.534, "b": 8.162, "c": 10.331, "beta": 116.04}, "sites": [["Na", "4e", 0, 0.4785, 0.25], ["Np", "4a", 0, 0, 0], ["Cl", "4e", 0, 0.1091, 0.25], ["Cl", "8f", 0.0649, 0.2952, 0.9716], ["Cl", "8f", 0.237, 0.0833, 0.6396]], "relaxed_in": "r²SCAN+U (U = 1 eV on Np)", "starting_structure": "a calculated one from the Alexandria database"}, "ground_state": {"method": "r²SCAN+U", "program": "dft", "energy_above_hull_meV_per_atom": 39, "magnetic_order": "ferromagnetic", "kind_of_order_is_decided_in_this_method": false}, "notes_on_the_results": {"notes": ["At Np the calculation gives a quadrupole coupling eQVzz of +57.43 mm/s, from Vzz = +29.4 towards a neighbouring Cl and η = 0.16, with Vzz in 10²¹ V/m².", "No quadrupole coupling is given as a value, since the f shell may be partly filled, and this calculation can't be relied on for which of its orbitals are filled.", "No hyperfine field is given, since at Np it usually comes mostly from the 5f electrons' orbital moment, which needs spin–orbit coupling.", "The remaining notes are on the crystal's structure and ground state.", "The magnetic order is undecided, since the lowest states are too close to rank with confidence.", "The gap depends on the order: in r²SCAN+U and on the same k-points, another state, with opposed spins and no net moment, has a gap that is 0.07 eV wider.", "The electrons with a U may settle in several states, and this is the lowest that a search found in this cell."]}, "run_times": {"this_property": ["r²SCAN single point (14 atoms, 30 k-points, spin-polarised): 83 s on 4 vCPUs (Intel Xeon).", "r²SCAN single point (14 atoms, 98 k-points, spin-polarised): 59 s on 16 vCPUs (Intel Xeon).", "r²SCAN single point with electric field gradients (14 atoms, 98 k-points, spin-polarised, 800 eV cutoff): 2.5 min on 16 vCPUs (Intel Xeon).", "Together these used 61 vCPU-minutes."]}}